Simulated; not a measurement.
{"formula": "Sm2Te3", "space_group": "Pnma", "property": "orbital make-up of the electronic states", "method": {"name": "r²SCAN+rVV10, with Löwdin's projections of the states", "program": "our DFT code", "known_error": "In our tests on 61 crystals, our DFT code and VASP agreed within 0.05 eV on a centre and 1 point on a share nine times in ten, but another choice of orbitals often changes a share by 10 to 60% of itself, and typically moves a centre by 0.1 eV, or by 0.3 for an early metal's d and 0.7 for a metal's p."}, "notes": ["Our DFT code projects the states on free atoms' orbitals, made orthogonal by Löwdin's method, and our own script averages over energy, so counts and shares are approximate.", "A shell's centre is the mean energy of the middle 80% of its filled states, over all its element's atoms, and its marks are the means around their 10% and 90% points. Its count includes its share of the bonds, so a formally empty shell has one too.", "Energies are from the valence-band top, and states are counted down to −17 eV. A shell may have gaps between its marks, so its centre is a mean and needn't be a level. Weight in a distant band can pull a mark far out, and the centre too.", "The shares of the highest filled and the lowest empty state are means over any states that are degenerate with them. Those within 0.3 eV can differ, since a flatter band nearby can outweigh that state.", "The rest of the states lies in shells that aren't named, such as most elements' outer s, or in no orbital, as between the atoms. Most metals' empty p shells aren't projected on, so their neighbours' counts and shares take in part of that weight.", "The d shell of Sm is wide enough to take in part of the neighbours' states, so its weight in the filled states can be too high.", "These states are calculated without spin–orbit coupling, which would split Te 5p, and could mix or swap the make-up of the band edges.", "The remaining notes are on the crystal's structure and ground state.", "Sm is calculated as trivalent, with its 4f electrons held in the core, so their moment and levels are left out. Its PAW file is pslibrary's, regenerated with an added f projector that was set by agreement with VASP.", "Sm's empty 4f level may really lie below the conduction band, and narrow the gap.", "The ground state leaves out spin–orbit coupling, which may narrow or close its gap.", "Without spin–orbit coupling, a narrow gap in r²SCAN+rVV10 of a compound of Sb, Te, Hg or Tl can be too wide as well as too narrow."], "caution": "The crystal's structure or ground state is in some doubt; see the notes after the results.", "values": {"filled_shells": {"Sm 5d": {"electrons_per_atom": 2.0, "centre_eV": null, "lower_mark_eV": null, "upper_mark_eV": -1.0}, "Te 5s": {"electrons_per_atom": 1.7, "centre_eV": -10.83, "lower_mark_eV": -11.5, "upper_mark_eV": -9.8}, "Te 5p": {"electrons_per_atom": 4.5, "centre_eV": -2.42, "lower_mark_eV": -4.1, "upper_mark_eV": -0.9}}, "shares_within_0.3_eV_of_the_valence_band_top_percent": {"Te 5p": 82, "Sm 5d": 14, "Te 5s": 1, "the rest": 3}, "shares_within_0.3_eV_of_the_conduction_band_bottom_percent": {"Sm 5d": 81, "Te 5p": 12, "Te 5s": 1, "the rest": 5}, "shares_of_the_highest_filled_state_percent": {"Te 5p": 83, "Sm 5d": 14, "Te 5s": 1, "the rest": 3}, "shares_of_the_lowest_empty_state_percent": {"Sm 5d": 85, "Te 5p": 8, "Te 5s": 1, "the rest": 5}}, "structure": {"cell": {"a": 12.142, "b": 4.348, "c": 11.895}, "sites": [["Sm", "4c", 0.0172, 0.25, 0.1877], ["Sm", "4c", 0.1961, 0.25, 0.4979], ["Te", "4c", 0.1186, 0.25, 0.9431], ["Te", "4c", 0.2756, 0.25, 0.1969], ["Te", "4c", 0.4571, 0.25, 0.8763]], "relaxed_in": "r²SCAN+rVV10", "starting_structure": "a calculated one from the Materials Project"}, "ground_state": {"method": "r²SCAN+rVV10", "program": "our DFT code", "energy_above_hull_meV_per_atom": 0, "magnetic_order_without_4f_moments": "none"}, "notes_on_the_results": {"notes": ["Part of Sm 5d lies far down, among the s bands, which pull its lower mark down to −8.8 eV, and can pull its centre too, which comes out at −2.87 eV, so neither is given as a value.", "The remaining notes are on the crystal's structure and ground state.", "Learned potentials relaxed some other structures of this formula and put them higher, and DFT didn't calculate them, so one may still be lower.", "A further run in VASP shows that spin–orbit coupling may open, close or invert a gap in the ground state."]}, "run_times": {"this_property": ["Our DFT code, r²SCAN+rVV10 single point with density of states (20 atoms, 63 k-points, 325-point k-mesh for the density of states): 67 s on 16 vCPUs (AMD EPYC)."]}}